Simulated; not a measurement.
{"material": "amorphous SiO₂/largely crystalline HfO₂ with an oxide layer of 50% Ga and 50% Sn, at 3.6×10¹⁴ cations/cm²", "family": "thinner and thicker dipole layers between amorphous silica and largely crystalline hafnia", "design": {"dopant": "Sn", "codopant": "Ga", "share": 50, "cations": 4}, "added_cations_1e14_per_cm2": {"Ga": 1.81, "Sn": 1.81}, "method": "Learned potentials made this structure. NEP89 quenched the two films, and PET-MAD relaxed them, and then, with every mass set to 25 u, melted the middle of the stack at 5000 K, held it at 3200 K for 4.5 ps, cooled it to 1400 K in 9 ps and then to 100 K, and relaxed it. r²SCAN at 500 eV (PAW, Γ point, dipole correction) then relaxed it for up to 12 steps, towards 0.12 eV/Å. Atoms tagged 0 stayed where the potentials put them, and those tagged 2 moved as one body. The undoped stacks' and crystalline oxides' values were calculated beforehand in the DFT code, with the same PAW files. A threshold shift is the vacuum step of a blank, which is the same stack with a layer of HfO₂, less this stack's. The blank's layer has as many cations as this one. What HSE06 adds to the blank is taken from a blank with eight. No cell was tested for whether bonds still join the silica to the hafnia.", "check_against_measurements": "At this dose the method failed its check. With La, Al and Y, mean shifts from the blank were 0.165 V off, where predicting no shift gives 0.166, though the three came out in the measured order. From the stack with no layer, which wasn't the check's zero, they were 0.05 V off. The measured values were interpolated or scaled from other doses, and the other elements and quantities are unchecked at this one. No measured shift was compared for Ga. No measured shift was compared for Sn.", "limits": "There is no silicon channel, gate metal or fixed charge, and the layer was put at the interface by hand. The potentials have no explicit long-range electrostatics. PET-MAD's energies favour large dipoles more than r²SCAN's do, so it probably exaggerates differences between layers. The slab's free faces can set its gap. The melt's height is fixed by an assumed volume for each oxide, which the added thickness mostly repeats.", "note": "This is one small glass. Its step scatters from glass to glass by 0.6 to 1.2 V, depending on the layer, so only the mean of many is a prediction. A state's shares are as the DFT code divides it among the atoms, and another division would give other shares.", "zero_of_the_shifts": "The blank only adds HfO₂ to HfO₂, which should shift nothing, yet its vacuum step lies 0.21 ± 0.05 V from that of the stack with no layer, for an unknown cause. So the zero of these shifts is unsure by about that much, and those from the blank were mostly more negative than the measured ones.", "threshold_shift_of_all_cells_V": {"mean": 0.028, "standard_error": 0.079, "cells": 119, "mean_from_the_stack_with_no_layer": 0.277}, "r2SCAN": {"vacuum_step_hafnia_less_silica_eV": -1.936, "slab_gap_eV": 2.999, "highest_filled_state_shares": {"O": 0.95, "Si": 0.02, "Hf": 0.02, "Sn": 0.01, "Ga": 0.01}, "lowest_empty_state_shares": {"O": 0.53, "Si": 0.01, "Hf": 0.08, "Sn": 0.36, "Ga": 0.01}, "threshold_shift_V": 0.054, "largest_force_left_eV_per_angstrom": 0.376, "dopants": {"Ga": {"effective_coordination_number": 4.0, "oxygen_bond_angstrom": 1.891, "share_of_its_oxygens_on_Si": 0.44, "share_of_its_oxygens_on_Hf": 0.78}, "Sn": {"effective_coordination_number": 4.62, "oxygen_bond_angstrom": 2.028, "share_of_its_oxygens_on_Si": 0.38, "share_of_its_oxygens_on_Hf": 0.75}}, "Si_O_Si_bridges": 43, "oxygens_on_one_Si": 10, "O_O_bonds": 0}, "structure_from_the_learned_potentials": {"cell_angstrom": [10.5, 10.5, 28.0], "elements": "O O Si O O O O Si O O O Si O O O Si O Si Si O O O O O O O Si O Si Si O O O Si O O Si O Si O Si O O O O Si O O Si O Si O O O O Si O O Si O O Si Si O O Si Si O Si Si O O O Hf O Hf O Hf Hf Hf Hf Hf O O O O O Hf O O O O O O O Hf O Hf O Hf O Hf O O Hf O Hf O Hf O O O Hf O O O O Hf O O O O O Hf O Hf Hf O O O Hf O Hf O O O O Hf O Hf O O O O O Sn O O O O Sn O O Ga Ga", "tags": "01110110011110011111010011011001010100000110011000001100011110110000110111122212122222121112121122212221112212111122212212121121121111112222212111111111111", "positions_angstrom": [[8.967, 6.445, 8.367], [10.486, 4.558, 15.128], [1.504, 1.664, 10.922], [5.041, 7.014, 9.63], [9.405, 0.626, 8.253], [8.806, 5.8, 12.998], [9.291, 4.906, 10.514], [9.169, 3.607, 6.498], [5.308, 5.463, 5.539], [8.073, 2.419, 15.525], [10.199, 9.086, 12.731], [0.288, 8.054, 13.826], [2.233, 7.264, 16.766], [7.286, 8.563, 8.13], [1.901, 3.538, 7.78], [0.408, 3.393, 14.054], [9.121, 0.264, 11.033], [1.978, 4.283, 9.203], [9.89, 10.419, 9.629], [3.351, 9.392, 10.039], [4.008, 9.13, 7.619], [3.558, 4.772, 9.424], [6.119, 5.39, 7.972], [0.86, 5.498, 9.04], [3.1, 1.623, 11.153], [0.724, 1.182, 12.297], [3.455, 10.267, 8.615], [0.14, 2.126, 15.125], [4.242, 9.319, 11.444], [6.698, 5.622, 6.42], [3.082, 10.198, 5.457], [0.891, 0.531, 9.894], [2.336, 0.606, 7.791], [9.902, 0.184, 12.475], [7.866, 4.524, 6.073], [1.944, 3.524, 13.615], [9.377, 0.523, 6.626], [7.292, 7.122, 6.064], [1.704, 3.716, 6.177], [3.676, 7.601, 5.324], [1.979, 0.696, 6.196], [3.157, 9.168, 12.608], [4.372, 8.364, 15.217], [3.804, 6.419, 7.504], [4.608, 0.813, 9.138], [6.066, 3.853, 11.729], [5.155, 0.184, 11.553], [8.884, 2.026, 6.173], [8.414, 7.812, 9.041], [9.402, 3.874, 8.083], [4.685, 5.792, 8.695], [0.396, 0.261, 6.048], [1.383, 3.202, 10.302], [5.982, 5.465, 11.402], [2.661, 4.949, 5.614], [9.754, 5.168, 8.988], [0.123, 4.007, 5.815], [5.353, 8.112, 11.791], [9.181, 1.274, 15.25], [7.614, 3.569, 11.982], [7.58, 7.412, 10.404], [7.172, 8.71, 6.496], [8.938, 4.511, 12.048], [5.512, 2.787, 10.617], [8.358, 9.813, 6.127], [4.127, 9.036, 6.003], [3.829, 6.07, 5.921], [2.122, 2.226, 5.62], [6.08, 7.002, 10.853], [4.636, 1.422, 10.634], [5.762, 9.239, 5.83], [9.665, 8.811, 9.373], [7.278, 8.116, 15.231], [7.383, 3.67, 16.96], [5.428, 4.559, 17.023], [3.894, 9.56, 21.142], [0.393, 5.679, 22.621], [2.141, 1.724, 22.245], [3.781, 3.264, 17.455], [7.39, 4.316, 21.152], [3.887, 8.504, 17.296], [2.142, 6.976, 22.25], [9.132, 5.726, 20.67], [7.394, 8.124, 22.676], [9.13, 0.476, 20.658], [0.392, 8.122, 22.672], [3.884, 9.756, 19.038], [0.392, 4.313, 21.147], [1.351, 6.951, 13.226], [9.924, 7.391, 15.045], [7.567, 10.158, 18.771], [5.645, 8.446, 20.861], [7.235, 5.262, 15.299], [2.141, 5.725, 20.666], [0.415, 4.63, 18.956], [3.73, 3.974, 14.198], [7.39, 2.871, 22.674], [7.392, 9.562, 21.142], [9.138, 3.2, 20.858], [9.164, 6.301, 18.638], [9.141, 8.446, 20.858], [0.391, 9.561, 21.143], [7.386, 0.429, 22.616], [9.27, 2.422, 17.937], [7.277, 8.585, 17.186], [3.873, 7.084, 18.769], [9.138, 1.725, 22.244], [5.64, 3.199, 20.86], [2.171, 0.554, 18.573], [5.643, 5.728, 20.668], [3.893, 1.722, 18.717], [5.567, 9.792, 17.102], [0.254, 3.606, 17.17], [6.255, 2.202, 17.698], [3.893, 0.426, 22.615], [2.144, 3.196, 20.855], [0.392, 2.869, 22.667], [0.586, 8.508, 16.845], [5.639, 0.476, 20.656], [3.892, 8.121, 22.672], [7.327, 4.597, 18.953], [2.142, 8.446, 20.858], [7.297, 7.2, 18.779], [5.644, 6.975, 22.254], [5.142, 3.53, 12.997], [5.632, 5.857, 18.603], [5.64, 1.722, 22.245], [4.186, 5.998, 14.215], [3.875, 4.576, 19.076], [0.384, 0.428, 22.614], [5.625, 0.616, 18.571], [2.225, 4.569, 16.98], [2.17, 5.964, 18.485], [1.291, 8.921, 14.834], [2.25, 9.782, 17.062], [0.284, 10.113, 18.8], [7.389, 5.679, 22.632], [9.141, 6.976, 22.254], [3.889, 2.868, 22.674], [3.892, 4.313, 21.148], [2.139, 0.474, 20.662], [9.181, 8.025, 17.416], [3.892, 5.678, 22.624], [5.628, 7.196, 17.029], [3.994, 2.704, 15.587], [5.864, 6.774, 15.066], [0.556, 7.196, 18.612], [9.293, 0.102, 16.414], [1.643, 2.195, 17.639], [9.098, 5.051, 17.075], [2.948, 7.837, 14.019], [9.03, 0.653, 13.75], [10.017, 3.499, 12.725], [9.203, 0.604, 18.378], [9.008, 5.768, 14.844]]}, "structure_after_r2SCAN": {"cell_angstrom": [10.5, 10.5, 28.0], "elements": "O O Si O O O O Si O O O Si O O O Si O Si Si O O O O O O O Si O Si Si O O O Si O O Si O Si O Si O O O O Si O O Si O Si O O O O Si O O Si O O Si Si O O Si Si O Si Si O O O Hf O Hf O Hf Hf Hf Hf Hf O O O O O Hf O O O O O O O Hf O Hf O Hf O Hf O O Hf O Hf O Hf O O O Hf O O O O Hf O O O O O Hf O Hf Hf O O O Hf O Hf O O O O Hf O Hf O O O O O Sn O O O O Sn O O Ga Ga", "tags": "01110110011110011111010011011001010100000110011000001100011110110000110111122212122222121112121122212221112212111122212212121121121111112222212111111111111", "positions_angstrom": [[8.967, 6.445, 8.367], [10.462, 5.093, 15.104], [1.489, 1.739, 10.904], [5.019, 7.048, 9.605], [9.405, 0.626, 8.253], [8.573, 5.963, 12.821], [9.242, 4.901, 10.479], [9.169, 3.607, 6.498], [5.308, 5.463, 5.539], [8.12, 3.33, 15.45], [10.142, 9.578, 12.807], [0.116, 8.597, 13.991], [2.404, 8.339, 16.83], [7.286, 8.563, 8.13], [1.901, 3.538, 7.78], [0.46, 3.866, 14.107], [9.041, 0.542, 11.018], [1.99, 4.308, 9.184], [9.836, 10.493, 9.681], [3.343, 9.403, 10.051], [4.008, 9.13, 7.619], [3.566, 4.778, 9.425], [6.119, 5.39, 7.972], [0.86, 5.498, 9.04], [3.08, 1.634, 11.13], [0.649, 1.514, 12.286], [3.455, 10.267, 8.615], [0.131, 2.591, 15.105], [4.219, 9.344, 11.465], [6.698, 5.622, 6.42], [3.082, 10.198, 5.457], [0.864, 0.545, 9.955], [2.336, 0.606, 7.791], [9.77, 0.628, 12.497], [7.866, 4.524, 6.073], [2.011, 4.069, 13.771], [9.377, 0.523, 6.626], [7.292, 7.122, 6.064], [1.704, 3.716, 6.177], [3.676, 7.601, 5.324], [1.979, 0.696, 6.196], [3.133, 9.277, 12.624], [4.374, 9.245, 15.2], [3.804, 6.419, 7.504], [4.608, 0.813, 9.138], [6.063, 3.894, 11.718], [5.146, 0.197, 11.561], [8.884, 2.026, 6.173], [8.414, 7.812, 9.041], [9.402, 3.874, 8.083], [4.685, 5.792, 8.695], [0.396, 0.261, 6.048], [1.393, 3.258, 10.286], [6.0, 5.468, 11.277], [2.661, 4.949, 5.614], [9.754, 5.168, 8.988], [0.123, 4.007, 5.815], [5.338, 8.123, 11.8], [9.059, 2.025, 15.195], [7.608, 3.583, 12.032], [7.564, 7.432, 10.392], [7.172, 8.71, 6.496], [8.864, 4.62, 12.014], [5.507, 2.779, 10.671], [8.358, 9.813, 6.127], [4.127, 9.036, 6.003], [3.829, 6.07, 5.921], [2.122, 2.226, 5.62], [6.064, 7.032, 10.822], [4.621, 1.424, 10.636], [5.762, 9.239, 5.83], [9.596, 8.873, 9.472], [7.216, 9.191, 15.094], [7.558, 4.626, 16.966], [5.636, 5.439, 17.234], [4.067, 10.727, 21.164], [0.566, 6.846, 22.644], [2.314, 2.89, 22.267], [3.815, 4.412, 17.476], [7.563, 5.483, 21.174], [4.126, 9.566, 17.292], [2.316, 8.143, 22.272], [9.306, 6.893, 20.692], [7.568, 9.291, 22.698], [9.303, 1.642, 20.68], [0.565, 9.289, 22.694], [4.059, 10.862, 19.058], [0.565, 5.48, 21.169], [1.272, 7.478, 13.619], [9.476, 7.875, 14.779], [7.722, 11.13, 18.934], [5.818, 9.613, 20.883], [7.192, 6.108, 15.29], [2.314, 6.892, 20.688], [0.555, 5.736, 18.986], [3.818, 4.696, 14.106], [7.563, 4.038, 22.696], [7.565, 10.729, 21.164], [9.312, 4.367, 20.88], [9.263, 7.314, 18.596], [9.314, 9.613, 20.88], [0.564, 10.728, 21.165], [7.56, 1.596, 22.638], [9.506, 3.401, 17.921], [7.548, 9.685, 16.959], [4.068, 8.202, 18.794], [9.311, 2.892, 22.266], [5.813, 4.366, 20.882], [2.407, 1.657, 18.569], [5.816, 6.895, 20.69], [4.141, 2.812, 18.611], [5.786, 10.813, 17.101], [0.392, 4.673, 17.224], [6.8, 3.116, 17.944], [4.067, 1.593, 22.637], [2.317, 4.363, 20.877], [0.565, 4.036, 22.689], [0.782, 9.624, 17.124], [5.812, 1.643, 20.678], [4.066, 9.288, 22.694], [7.575, 5.761, 19.005], [2.315, 9.613, 20.88], [7.479, 8.31, 18.643], [5.817, 8.142, 22.276], [5.076, 3.805, 12.98], [5.836, 6.942, 18.604], [5.813, 2.889, 22.267], [4.245, 6.714, 14.369], [3.968, 5.708, 19.098], [0.557, 1.595, 22.637], [5.842, 1.631, 18.602], [2.283, 5.713, 17.003], [2.33, 7.088, 18.545], [0.999, 9.554, 15.045], [2.482, 10.886, 17.052], [0.441, 11.227, 18.736], [7.562, 6.846, 22.654], [9.314, 8.143, 22.276], [4.062, 4.035, 22.696], [4.065, 5.48, 21.171], [2.312, 1.64, 20.684], [9.416, 8.92, 17.213], [4.065, 6.845, 22.646], [5.755, 8.158, 16.956], [4.18, 3.749, 15.677], [5.934, 7.717, 15.004], [0.708, 8.312, 18.74], [8.918, 0.96, 16.478], [1.852, 3.301, 17.654], [9.228, 5.987, 17.074], [2.822, 8.422, 14.361], [8.91, 1.243, 13.749], [10.084, 3.866, 12.77], [9.245, 1.676, 18.497], [8.939, 6.202, 14.582]]}, "run_times": ["melt and quench of 2 cells with the learned potential PET-MAD, 64 runs (155 atoms): 1,915 to 4,981 s each on 4 vCPUs (AMD EPYC, Intel Xeon).", "r²SCAN relaxation, 128 runs (155 atoms): 108 to 999 s each on 16 vCPUs (AMD EPYC, Intel Xeon).", "HSE06 single point, 4 runs (155 atoms): 549 to 798 s each on 16 vCPUs (AMD EPYC, Intel Xeon)."]}